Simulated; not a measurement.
{"formula": "CoGe2", "space_group": "Cmce", "property": "phonon-limited electrical resistivity", "method": {"name": "Harmonic phonons and their coupling to the electrons by linear response in r²SCAN, without spin–orbit coupling, and then the Boltzmann equation, whose result our own script scales to the converged plasma energy", "program": "dft", "known_error": "In our tests it gave 0.35 to 1.6 times the measured resistivities of 37 compounds, and typically 0.85 times."}, "notes": ["The mesh of phonons stands for a supercell 11 Å wide. The electrons' smearing of 0.4 eV, with which the phonons were calculated, can hide a weak charge-density wave. For the sums over the Fermi surface, the phonons and their coupling were interpolated onto a much denser mesh.", "The resistivity that is given without an axis is the inverse of the conductivity's mean over directions, the mean free path is a mean too, and the plasma energy a root mean square.", "In our tests on 20 superconductors, λ in r²SCAN was typically 1.5 times the value inferred from experiment.", "The remaining notes are on the crystal's structure and ground state.", "r²SCAN puts the magnetic metals Cr, Fe and Co too low in energy beside many of their compounds, so one that has been made can seem unstable, most of all where that element is among its competing phases."], "values": {"resistivity_300K_microohm_cm": 18, "resistivity_by_axis_300K_microohm_cm": {"a": 95, "b": 13, "c": 13}, "resistivity_rise_300K_percent_per_K": 0.37, "resistivity_77K_microohm_cm": 2.5, "resistivity_of_8nm_wire_along_best_of_three_axes_300K_microohm_cm": 32, "current_weighted_mean_free_path_300K_nm": 11, "drude_lifetime_300K_fs": 20, "electronic_thermal_conductivity_by_wiedemann_franz_300K_W_per_m_K": 40, "plasma_energy_eV": 3.6, "plasma_energy_by_axis_eV": {"a": 1.6, "b": 4.3, "c": 4.3}, "root_mean_square_fermi_speed_1e6_m_per_s": 0.46, "states_of_both_spins_at_fermi_level_per_eV_per_atom": 0.34, "electron_phonon_coupling_lambda": 0.23, "transport_electron_phonon_coupling": 0.23, "phonon_energy_below_which_half_of_the_transport_coupling_lies_meV": 20, "phonon_energy_below_which_half_of_the_resistivity_at_77K_lies_meV": 17}, "measured": ["Measured on CoGe2 (phase not stated): resistivity 35 μΩ cm."], "structure": {"cell": {"a": 10.793, "b": 5.6, "c": 5.607}, "sites": [["Co", "8d", 0.117, 0, 0], ["Ge", "8e", 0.25, 0.2481, 0.25], ["Ge", "8f", 0, 0.1585, 0.3415]], "relaxed_in": "r²SCAN", "starting_structure": "a calculated one from the Materials Project"}, "ground_state": {"method": "r²SCAN", "program": "dft", "energy_above_hull_meV_per_atom": 60, "magnetic_order": "none"}, "notes_on_the_results": {"notes": ["In μΩ cm, the resistivity is 1207 times the transport coupling, λ_tr, over the square of the plasma energy in eV, times 0.94 for how fully 300 K excites the phonons, and times 0.95 for the rest: the current favours the states that scatter least, and the bands change within kT of the Fermi level. The rise with temperature and the value at 77 K are by Ziman's formula, which at 77 K lay 10 to 80% above the full Boltzmann equation in our tests.", "The wire is a square one along c, the best of three directions at right angles, whose walls scatter every electron diffusely. Wires in other directions may differ: in our two tests on cubic metals, they gave up to 7% more in NiAl, and about twice as much in ReO₃.", "The mean free path isn't scaled to the converged plasma energy, and its convergence with the mesh for the Fermi surface wasn't checked. With an eighth of the points on the mesh for the Fermi surface, the resistivity comes out 12% lower, and changes by up to 13% along single directions, and the wire's differs by 3%. That is usually mostly the coarser mesh's own error, and no error bar. The full mesh's density of states is within 3% of the converged one. There were 2 runs, in which the phonons' mesh, the k-points and the Fermi surface's mesh stood for supercells of the following widths. At 11, 34 and 90 Å, the Fermi surface wasn't well resolved, and λ was 0.21. The run at 11, 34 and 135 Å gave this result. The phonons' own mesh wasn't refined. At q = (0, 0, 0.5), q = (0.5, 0.5, 0.5) and q = (1, 0, 0.5) in the reciprocal axes of the cell that is given, where a distortion would double the primitive cell, the phonons are merely interpolated, so an instability there could be missed."]}, "run_times": {"this_property": ["r²SCAN single point (12 atoms, 72 k-points): 9 s on 4 vCPUs (AMD EPYC).", "r²SCAN single point (12 atoms, 560 k-points): 14 s on 16 vCPUs (AMD EPYC).", "r²SCAN relaxation (12 atoms, 300 k-points, 4 steps): 14 s on 16 vCPUs (AMD EPYC).", "r²SCAN DFPT electron–phonon coupling with its ground state, Boltzmann resistivity and Eliashberg equations, 2 runs (12 atoms, 216 k-points, 8-point q-mesh): 5.9 h (13,824-point fine k- and q-mesh) and 6.6 h (4,096-point fine k- and q-mesh) on 60 vCPUs (Intel Xeon).", "Together these used 745 vCPU-hours."]}}